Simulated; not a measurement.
{"formula": "Ti4ZnAl5", "space_group": "P4/m", "property": "relaxed structure and formation energy", "method": {"name": "r²SCAN", "program": "dft", "known_error": "On alloys and other crystals with few anions or none in our tests, it missed measured formation enthalpies by 0.05 eV per atom and volumes by 1.5% on average. Its competing phases and elements may have used any of our builds. Put on one zero, their energies agreed within 0.13 meV per atom in nine of ten, but about one magnetic run in fifty ended in another state."}, "notes": ["A learned potential took the relaxation's first steps, and DFT finished it. No distortion of lower symmetry was looked for, except any that an order of spins or orbitals brings, so the crystal may be unstable against one.", "The hull is built from a list of measured and predicted phases of these elements, in the same method. Most of those were relaxed by a learned potential and then loosely by DFT, which in a few left the potential's cell as it was.", "In our tests the cohesive energies of 22 transition metals missed by 0.4 eV per atom on average, and a compound carries its elements' errors in proportion.", "The states at the Fermi level are averaged over about 0.1 eV.", "A label such as Al1 counts that element's sites, in the structure's order.", "The formation energy is relative to ω-Ti (lower in r²SCAN than its usual form), hcp Zn and fcc Al.", "Our list of phases has no other structure of this formula, so none was compared."], "values": {"formation_energy_eV_per_atom": -0.432, "energy_above_hull_meV_per_atom": 7, "cohesive_energy_eV_per_atom": 4.25, "band_gap_eV": 0.0, "states_at_fermi_level_per_eV_per_atom": 0.53, "unenhanced_sommerfeld_coefficient_mJ_per_K2_per_mol_of_atoms": 1.24, "density_g_per_cm3": 4.13, "volume_Å3_per_atom": 15.77, "magnetic_order": "none", "dimensions_of_bonding": 3, "is_polar": false, "nearest_neighbours_Å": {"Ti–Zn": 2.71, "Al–Al": 2.74}, "neighbours": {"Ti": "1 Zn at 2.71 Å, 8 Al at 2.75 to 2.86 Å and 3 Ti (2 at 2.88 and 1 at 2.90 Å) [cuboctahedron]", "Zn": "4 Ti at 2.71 Å and 8 Al at 2.84 Å [cuboctahedron]", "Al1": "4 Al at 2.79 Å and 8 Ti at 2.85 Å [cuboctahedron]", "Al2": "4 Al (1 at 2.74, 1 at 2.79 and 2 at 2.87 Å), 6 Ti (2 at 2.75, 2 at 2.78 and 2 at 2.86 Å) and 2 Zn at 2.84 Å [cuboctahedron]"}, "shortest_distances_of_other_pairs_Å": {"Zn–Zn": 3.99}, "lowest_mixture_of_other_formulas": [{"formula": "Ti2ZnAl3", "space_group": "Cmmm", "share_of_atoms": 0.6, "formation_energy_eV_per_atom": -0.434, "structure_is_by_analogy": true}, {"formula": "TiAl", "space_group": "P4/mmm", "share_of_atoms": 0.4, "formation_energy_eV_per_atom": -0.444, "structure_is_from": "the Materials Project"}], "energy_above_that_mixture_meV_per_atom": 7}, "structure": {"cell": {"a": 6.29, "c": 3.985}, "sites": [["Ti", "4j", 0.1979, 0.382, 0], ["Zn", "1a", 0, 0, 0], ["Al", "1d", 0.5, 0.5, 0.5], ["Al", "4k", 0.1002, 0.6933, 0.5]], "relaxed_in": "r²SCAN", "before_relaxation": {"source": "a calculated one, made by putting other elements into a structure from the Materials Project or the Crystallography Open Database and relaxing it with the learned potential PET-OMat", "space_group": "P4/m", "cell": {"a": 6.345, "c": 3.964}, "sites": [["Ti", "4j", 0.1969, 0.3815, 0], ["Zn", "1a", 0, 0, 0], ["Al", "1d", 0.5, 0.5, 0.5], ["Al", "4k", 0.0998, 0.6938, 0.5]]}}, "notes_on_the_results": {"notes": ["No lower state came from starting with parallel or opposed spins."]}, "run_times": {"relaxation_and_ground_state": ["r²SCAN single point, 6 runs (10 atoms): from 6 s (192 k-points, light settings) to 10 s (192 k-points, spin-polarised, light settings) on 4 vCPUs (AMD EPYC), summing to 53 s.", "r²SCAN single point, 5 runs (spin-polarised, light settings): from 7 s (10 atoms, 192 k-points) to 8 s (20 atoms, 96 k-points) on 16 vCPUs (AMD EPYC), summing to 38 s.", "r²SCAN relaxation (10 atoms, 250 k-points, 4 steps): 8 s on 16 vCPUs (Intel Xeon).", "r²SCAN single point with band energies (10 atoms, 300 k-points, bands at 188 k-points): 9 s on 16 vCPUs (AMD EPYC).", "Together these used 18 vCPU-minutes."]}}